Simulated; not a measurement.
{"film": "amorphous In–Ga–Zn oxide (In:Ga:Zn = 5:1:3)", "defect": "a doubly ionised oxygen vacancy", "series": "Oxygen vacancies in whole cells of amorphous In–Ga–Zn oxides, from film to film", "method": "Plane-wave PAW DFT in our DFT code, at the one k-point (¼, ¼, ¼) and at the film's own fixed lattice. r²SCAN found the structures, with the middle of a smooth cutoff at 330 eV in the searches and then at 540 eV. HSE06, DD-PBE0 and HISS are single points at those structures, at 510 eV. DD-PBE0 has 1/ε∞ = 0.255 of exact exchange, by the film's calculated ε∞, and HISS is a double range-separated hybrid. An even number of electrons was relaxed without spin, and then tested for a lower magnetic state in r²SCAN, but not in the hybrids. \"HSE06, relaxed\" has each structure converged again in HSE06. The search alone was at the k-point (½, ½, ½). A site is named by the metals about its O in the perfect film. A vacancy's site is the O's place that is left over when all O are matched to those by the least movement. The vacancy was relaxed at every O, and again with each near O halfway into it. Further starts came from a learned potential, which relaxed nine hard shakes at every O, and annealed the 16 lowest sites for 16 ps at up to 900 K. The neutral vacancy was relaxed at every O and about the lowest ionised forms, with metals drawn together, but had no anneal of its own, which may raise the level. A neutral form counts only if it keeps its electrons, though one that gives them to the conduction band may lie lower. A minimum or a hop wasn't kept if its atoms that move over 0.5 Å (16 or more, for a neutral form) form a chain across the cell, and so join their own images. A glass can relax for good when it's disturbed. So at low or limiting minima the defect was undone and the film relaxed, and any gain of over 0.05 eV was added back there, and at each minimum that is nearer to that film than to the first. That test can miss a gain, so a low site may still owe some of its depth to one. It can also find a gain that a form hadn't taken, which puts that form too high. A vacancy's O was put back in its own place and in other holes, 24 of them for the lowest sites. A minimum's chain across the cell was counted from the first film. But once the search had ended, up to two refused minima of charge +2 were tested further, if they lay over 0.05 eV under the lowest and had no chain as counted from a film that had relaxed for good. Each was kept if it stayed that low after more tests for a gain, and also after allowing for its change against plain vacancies in a cell four times as large. A gain that those tests found was also added back at any kept minimum that is nearer to its film than to every earlier one. The table's energies are r²SCAN single points at 540 eV on the search's structures. An O's lowest minimum may also be one that the search for hops came upon, and the low sites were searched hardest. The cell's lowest were relaxed again at 540 eV. A linear fit of ours, of the hybrids' energies to interatomic distances, then picked any further minima of charge +2 that a hybrid might put under the lowest, and up to three of those were converged too. One was passed over if it lay in another relaxed film, or if its own or a neighbour's undoing showed a gain in r²SCAN, or by that fit one of over half its depth in a hybrid. No value is the fit's. A formation energy has the Fermi level at the same method's conduction edge, with the atoms at rest, counts O from ½O₂ and H from ½H₂, and has Kumagai and Oba's correction for a charge's images, as the mean over the cell's converged structures at that charge. The level is the Fermi level at which the lowest forms that were found at the two charges tie, wherever they lie in the cell. It's counted from that edge, so one in the gap is negative. Lengths, charges and harmonic wavenumbers are r²SCAN's. In, Ga and Zn count as bonded to O within 2.65, 2.35 and 2.5 Å, and to H within 2.45, 2.2 and 2.25. A bond to O is broken or made if it passes that by 0.15 Å on both sides.", "film's_making": "The film is modelled by 6 cubic, periodic and stoichiometric cells of 168 atoms, with no surface and no hydrogen of their own. A learned potential cooled each from a melt, at 10 K/ps from 1,900 to 700 K, at no pressure. 2 more of this film's cells were dropped for beginning to crystallise. r²SCAN relaxed the cells to zero pressure, though a cube keeps a shear stress of about 1 GPa, and aged them: it put a vacancy (neutral, and +2) or a proton at each O, or a hydride beside each metal atom, relaxed, undid that and relaxed again, and kept any form that was over 0.04 eV lower with no O–O or metal–metal bond. A wider search can still find lower ones. A sputtered or ALD film isn't made so, and its structure may differ.", "known_errors": "In six cells of different compositions, r²SCAN's search for the ionised vacancy went on with more starts at every O, about 65% more hops and a longer anneal at 1,000 K, which lowered the lowest site in two, by 0.05 and 0.15 eV (2 and 10% of the long-range barrier). None of those cells was of lowered density. A minimum that is nearer to several relaxed films than to the first takes the greatest of their gains, which may be too much. At the search's own sites every method takes r²SCAN's gain, which the lowest has in about a third of the cells. Some of a site's depth in a hybrid may be a gain of the film's that r²SCAN lacks. The remaining tests were of defects at single sites in such films. Forms in five compositions were relaxed again in cells eight times as large, in r²SCAN at the lower cutoff and with no new search. Some bare vacancies then gave their electrons to the band, and fell by 0.4 to 1.5 eV (30% of r²SCAN's gap or more), so the small cell can hold forms that a film wouldn't. They were all three neutral ones whose filled level lay within 0.3 eV of the conduction edge, three of 13 from there to 0.7, and seven of nine at +1 within 0.6, but none of 13 deeper forms. With electrons kept at the defect, 39 levels moved by 0.05 eV (root mean square; 4% of that gap), and 81 formation energies by 0.06, but 20 others, in which more than five atoms move over 0.5 Å, by 0.18 (15%). At the same structures, 16 r²SCAN levels differed in VASP by 0.04 eV, and 40 formation energies by 0.07 (root mean squares; 3 and 5% of the gap). From each method's conduction edge, 29 levels lay on average 0.57 eV higher in r²SCAN than in the RPA with G₀W₀'s edge, and 0.40 higher in HSE06 (19 and 14% of G₀W₀'s gap). DD-PBE0's and HISS's differed from the RPA's by 2 and 5% of it (root mean squares), though their gaps are 17% wider.", "lab_check": "We found no measured thermodynamic level or formation energy of this defect in an amorphous film, so those and their trends with composition are unchecked. In crystalline ZnO, each method makes the vacancy deep, with no stable +1 charge, as is observed. Its filled level's depth there was 32% (1.0 eV) less than its absorption peak's energy in HSE06, which misses our bar of 0.8 eV, and 9 to 11% less in DD-PBE0 and HISS. With no bar set, 53 neutral vacancies' filled levels in amorphous InGaZnO₄ were compared with the mean optical depths of states in two sorts of transistor, which were put down to vacancies only by comparison with DFT. On average HSE06's were 17 and 31% too shallow, DD-PBE0's 36 and 13% too deep, and HISS's within 15%. HSE06's gap of amorphous InGaZnO₄ is 21% under measured ones, and DD-PBE0's and HISS's are 8 to 9% over.", "cell": {"name": "cell 5", "atoms": "In40 Ga8 Zn24 O96", "side_Å": 12.97, "film's_density_g/cm³": 6.31, "defects_per_cm³": "5e+20"}, "table_in_r²SCAN": {"columns": "the O that was taken out and its metals; after a plain relaxation, the O whose place is vacant, the furthest move of an atom in Å and the energy; and the energy of the lowest minimum that was found with the first O's place vacant. Energies are in eV, over the table's lowest.", "rows": ["72 In3Zn 72 0.8 1.92 0.87", "73 In3Zn 73 1.0 1.24 0.98", "74 In2Zn2 74 0.4 1.21 1.21", "75 In2Zn 75 0.7 0.01 0.00", "76 In2Zn2 76 0.7 1.13 0.68", "77 In2Ga 77 1.0 2.76 2.76", "78 InZn3 78 0.8 1.81 1.52", "79 InZn2 79 0.8 1.69 1.69", "80 In3Zn 80 0.9 1.39 1.14", "81 In3 107 1.8 1.07 2.13", "82 In4 82 1.3 2.35 2.25", "83 InGaZn 83 1.4 1.02 1.02", "84 In4 84 1.2 1.38 1.38", "85 In2Zn 85 0.4 2.52 1.69", "86 In4 86 0.5 1.24 1.21", "87 InGaZn2 87 1.3 0.38 0.38", "88 In3Ga 88 0.9 1.56 1.16", "89 In2Zn2 93 2.4 0.72 2.11", "90 In3Zn 90 0.8 1.29 1.29", "91 In3Zn 91 1.6 1.84 1.84", "92 In2Zn2 92 0.8 1.14 1.03", "93 In3Zn 93 0.8 0.72 0.66", "94 In2Zn 94 0.8 0.93 0.60", "95 In4 95 0.6 1.03 0.68", "96 In3Zn 96 0.8 1.32 1.32", "97 In2Ga 97 0.8 1.41 1.41", "98 In2Ga 98 1.2 1.83 1.83", "99 In2Zn2 99 0.7 1.41 1.21", "100 In2Zn2 100 0.8 2.16 2.16", "101 In4 101 1.6 1.37 1.37", "102 InZn3 102 0.7 1.73 1.73", "103 In2Zn2 103 1.1 1.06 1.06", "104 In2Zn2 104 0.8 0.55 0.52", "105 InGaZn 105 0.8 1.22 0.31", "106 GaZn2 106 0.5 1.80 1.47", "107 In4 107 1.2 1.07 0.88", "108 InGaZn 108 1.2 2.56 2.56", "109 In2Ga 110 1.7 1.49 2.97", "110 InGaZn2 110 0.4 0.88 0.59", "111 Ga2Zn 111 1.2 1.93 1.93", "112 In2Zn2 112 0.7 2.12 2.12", "113 In3Zn 158 1.6 0.24 0.19", "114 In2Zn 131 2.9 0.98 none", "115 In2Ga 115 1.2 1.52 1.51", "116 In4 116 0.7 1.81 1.81", "117 In2Zn2 124 2.4 0.87 1.17", "118 In4 118 0.9 2.34 1.87", "119 In4 75 2.1 0.01 0.64", "120 In3Zn 120 0.7 2.60 2.60", "121 InGaZn 121 0.6 2.04 0.94", "122 In2Zn2 122 1.7 0.16 0.16", "123 In2Zn2 123 0.7 1.27 1.27", "124 In2Zn2 124 0.6 0.92 0.77", "125 In2Zn2 125 0.6 0.95 0.50", "126 In2Ga 126 0.8 1.75 1.55", "127 InGaZn2 127 1.3 0.28 0.28", "128 In3Zn 128 1.4 2.10 2.10", "129 In3Zn 129 0.9 1.77 1.76", "130 InGaZn2 130 1.1 2.13 2.13", "131 In4 131 0.9 0.93 0.93", "132 InZn3 132 1.3 1.13 1.04", "133 InGaZn2 133 0.8 2.02 1.16", "134 In4 134 1.0 1.53 1.53", "136 In2Zn 75 3.0 0.01 1.52", "137 GaZn3 137 1.2 2.65 2.52", "138 In3Zn 138 0.5 1.38 1.38", "139 In3 145 1.6 1.32 1.29", "140 In3Zn 140 1.0 1.12 1.12", "141 In2GaZn 141 0.9 1.58 1.58", "142 In3Zn 142 1.2 2.22 2.22", "143 In3Ga 143 0.5 1.87 0.71", "144 In3Zn 144 0.7 1.65 1.65", "145 In3Zn 145 1.5 0.93 0.91", "146 In2Zn2 146 0.6 1.40 1.39", "147 In3 147 0.5 1.68 1.68", "148 InGaZn2 109 1.9 2.97 none", "149 GaZn3 149 0.6 2.97 1.88", "150 In2Zn 150 0.6 2.40 2.28", "151 In2Zn2 151 1.5 1.76 1.76", "152 InGa2 152 1.1 2.70 1.98", "153 In4 107 1.9 0.92 1.46", "154 In4Zn 154 0.6 1.20 0.78", "155 In4 95 2.2 1.03 1.14", "156 In2Ga 156 0.8 2.09 1.95", "157 In3Zn 103 2.1 1.06 2.04", "158 In2GaZn 158 1.1 0.24 0.22", "159 InGaZn 159 0.9 1.44 1.44", "160 In2GaZn 134 2.1 2.23 2.72", "161 In2Ga 161 0.7 3.08 3.08", "162 In4 162 0.7 1.99 1.99", "163 InGaZn 163 1.3 1.72 1.52", "164 In4 164 0.9 2.21 2.21", "165 In2Zn2 165 0.7 2.66 2.66", "166 InGaZn 166 0.9 1.67 1.38", "167 In2Zn 167 0.4 2.14 1.84"], "after_a_plain_relaxation": {"mean_eV": 1.51, "standard_deviation_eV": 0.7, "mean_by_metals_eV": {"In2Zn2": "1.26 at 17 sites", "In2Zn": "1.29 at 7 sites", "In2GaZn": "1.35 at 3 sites", "In3": "1.35 at 3 sites", "In4": "1.42 at 15 sites", "InGaZn2": "1.44 at 6 sites", "In3Zn": "1.46 at 17 sites", "InZn3": "1.55 at 3 sites", "InGaZn": "1.67 at 7 sites", "In2Ga": "1.99 at 8 sites"}}}, "O_whose_plain_relaxation_failed_or_spanned_the_cell": {"In2Zn2": 1}, "cell's_gap_eV": {"r²SCAN": 0.99, "HSE06": 2.06, "DD-PBE0": 2.79, "HISS": 2.96, "HSE06, relaxed": 2.12}, "lowest_at_charge_+2": [{"site": "O 75 (In2Zn)", "its_metals_in_the_perfect_film_(and_how_many_O_each_has)": "Zn at 1.89 Å (5 O), In at 2.02 Å (6 O), In at 2.10 Å (6 O)", "film's_change": {"furthest_move": "Zn by 0.79 Å", "move_over_0.5_Å": "1 Zn and 2 O", "bonds_broken": "1 In–O and 1 Zn–O", "bonds_made": "1 Zn–O"}, "atoms_within_3.5_Å_xyz": "O 1.76 -1.12 -0.30; In 1.01 0.08 -1.89; In 1.13 -1.17 1.67; O 0.12 0.56 2.45; Zn -0.19 2.26 1.31; O -2.39 0.74 0.83; O -0.35 -1.72 -2.02; O -0.16 -2.84 1.15; O 1.71 2.43 0.77; O -0.16 1.49 -2.78; In -1.38 -3.02 -0.62; O -1.06 3.21 -0.27", "formation_energy_eV": {"r²SCAN": 1.35, "HSE06": 1.48, "DD-PBE0": 2.14, "HISS": 2.5, "HSE06, relaxed": 1.57}}, {"site": "O 75 (In2Zn)", "its_metals_in_the_perfect_film_(and_how_many_O_each_has)": "Zn at 1.89 Å (5 O), In at 2.02 Å (6 O), In at 2.10 Å (6 O)", "film's_change": {"furthest_move": "Zn by 0.69 Å", "move_over_0.5_Å": "1 Zn and 3 O", "bonds_broken": "1 In–O and 1 Zn–O", "bonds_made": "1 Zn–O"}, "atoms_within_3.5_Å_xyz": "O 1.74 -1.12 -0.27; In 1.00 0.10 -1.86; In 1.17 -1.21 1.72; O -1.95 1.04 0.97; Zn -0.31 2.18 1.23; O -0.36 -1.69 -2.02; O 0.29 0.52 2.61; O 1.62 2.34 0.75; O -0.16 -2.84 1.16; O -0.16 1.50 -2.79; In -1.40 -2.96 -0.61; O 2.85 1.18 -1.65", "formation_energy_eV": {"r²SCAN": 1.37, "HSE06": 1.51, "HISS": 2.51, "HSE06, relaxed": 1.64}}, {"site": "O 122 (In2Zn2)", "film's_change": {"furthest_move": "O by 1.73 Å", "move_over_0.5_Å": "4 O and 1 In", "bonds_broken": "2 In–O, 1 Ga–O and 3 Zn–O", "bonds_made": "2 In–O and 1 Zn–O"}, "formation_energy_eV": {"r²SCAN": 1.51, "HSE06": 1.59, "DD-PBE0": 2.25, "HISS": 2.46, "HSE06, relaxed": 1.65}}], "lowest_at_charge_0,_from_223_starts": [{"site": "O 158 (In2GaZn)", "trapped_electrons": {"of_the_highest_filled_level": "In with 3 O has 26% (and gains 0.78 e), In with 5 O has 9% (and gains 0.26 e)", "closest_of_those_metals": "In–In at 2.97 Å, against 3.63 in the perfect film"}, "film's_change": {"furthest_move": "O by 2.35 Å", "move_over_0.5_Å": "6 O, 2 Zn and 2 In", "bonds_broken": "3 In–O and 6 Zn–O", "bonds_made": "3 In–O and 3 Zn–O"}, "atoms_within_3.5_Å_xyz": "O -0.32 -0.07 -1.45; O 0.13 1.18 1.67; Ga 1.34 -0.23 1.60; Zn -1.76 0.70 1.18; In 1.55 0.94 -1.63; O 2.51 0.24 0.31; In -1.01 -2.14 -1.18; O 0.59 -1.89 1.84; O -1.82 2.04 -0.18; In 0.11 2.99 0.54; In -2.09 0.77 -2.13; O -2.64 -0.92 1.60; O 0.76 -3.14 -0.66; Zn -1.31 -2.22 2.27; O 2.42 -0.92 -2.33", "formation_energy_eV": {"r²SCAN": 2.54}, "notes": ["Here or in a minimum beside it the film itself has relaxed for good, for which 0.10 eV, from the search, was added to every method's energy."]}, {"site": "O 167 (In2Zn)", "trapped_electrons": {"of_the_highest_filled_level": "In with 4 O has 16% (and gains 0.61 e), In with 3 O has 13% (and gains 0.52 e)", "closest_of_those_metals": "In–In at 2.82 Å, against 3.61 in the perfect film"}, "film's_change": {"furthest_move": "In by 0.49 Å", "bonds_broken": "1 In–O"}, "atoms_within_3.5_Å_xyz": "In -1.07 0.78 -0.84; In 0.42 -1.58 -0.39; Zn 1.09 0.53 2.08; O 0.65 2.23 1.50; O 2.02 -1.07 1.57; O 0.33 2.22 -1.68; O -2.50 -0.92 1.18; Zn 1.68 2.59 -0.19; O -2.54 1.79 0.32; O 2.20 -1.98 -1.38; O -2.76 -0.11 -1.74; O -1.33 -2.82 -1.14; O 0.61 -3.33 0.87", "formation_energy_eV": {"r²SCAN": 2.69, "HSE06": 2.53, "DD-PBE0": 2.55, "HISS": 2.96, "HSE06, relaxed": 2.55}}, {"site": "O 114 (In2Zn)", "trapped_electrons": {"of_the_highest_filled_level": "In with 4 O has 20% (and gains 0.62 e), In with 4 O has 16% (and gains 0.46 e)", "closest_of_those_metals": "In–In at 2.74 Å, against 3.14 in the perfect film"}, "film's_change": {"furthest_move": "Zn by 0.94 Å", "move_over_0.5_Å": "1 Zn and 1 O", "bonds_broken": "1 In–O", "bonds_made": "1 Zn–O"}, "atoms_within_3.5_Å_xyz": "In -0.89 0.49 1.55; In 1.72 0.15 0.79; O 2.25 1.76 -0.49; O 1.55 -0.42 -2.44; Zn -0.15 -1.29 -2.64; O -1.53 0.26 -2.79; O -1.11 -1.55 2.57; O -1.94 -2.58 -0.33; O 1.88 -1.63 2.27; In -1.87 2.19 -1.80; O -0.39 2.95 1.67; In 1.60 1.65 -2.54; O 0.09 2.92 -1.80; O -2.85 1.34 1.39", "formation_energy_eV": {"r²SCAN": 2.72, "HSE06": 2.42, "DD-PBE0": 2.43, "HISS": 2.62, "HSE06, relaxed": 2.39}}], "level_(+2/0)_from_the_conduction_edge_eV": {"r²SCAN": 0.59, "HSE06": 0.34, "DD-PBE0": 0.03, "HISS": -0.04, "HSE06, relaxed": 0.32}, "methods_agree_on_its_sign": false, "notes": ["The defect was undone at 35 minima of charge +2, and the film gained under 0.05 eV at each."], "run_times": ["rough r²SCAN relaxations of a search, in our DFT code, 119 runs (167 atoms): 76 to 2,292 s each on 4 vCPUs (AMD EPYC, Intel Xeon).", "relaxations with a learned potential, and not DFT, 2 runs (167 atoms): 43 to 48 s each on one shared H100.", "anneals by molecular dynamics, and relaxations with a learned potential, and not DFT, 2 runs (167 atoms): 231 to 327 s each on one shared H100.", "r²SCAN single points at the search's sites, with the search for lower states, in our DFT code, 2 runs (167 atoms): 99 to 116 s each on one H100.", "r²SCAN single points at the search's sites, with the search for lower states, in our DFT code, 4 runs (167 atoms): 3,025 to 9,845 s each on 8 vCPUs (AMD EPYC, Intel Xeon).", "r²SCAN relaxation and single point, in our DFT code, 9 runs (167 to 168 atoms): 207 to 1,533 s each on 8 vCPUs (AMD EPYC, Intel Xeon).", "single points in HSE06, DD-PBE0, HISS, with the search for lower states, in our DFT code, 25 runs (167 atoms): 40 to 72 s each on one H100.", "HSE06 relaxation and single point, in our DFT code, 8 runs (167 atoms): 24 to 36 s each on one H100.", "single points in HSE06, DD-PBE0, HISS, with the search for lower states, in our DFT code (168 atoms): 54 s on one H200.", "HSE06 relaxation and single point, in our DFT code (168 atoms): 24 s on one H200.", "rough r²SCAN relaxations of a search, in our DFT code (168 atoms): 63 s on 8 vCPUs (AMD EPYC).", "single points in r²SCAN, HSE06, DD-PBE0, HISS, with the search for lower states, in our DFT code (168 atoms): 136 s on one H200.", "single points in HSE06, with the search for lower states, in our DFT code (168 atoms): 36 s on one H200.", "the whole cell's rough r²SCAN force constants, by finite differences, in our DFT code, 18 runs (167 atoms): 135 to 173 s each on one H100.", "r²SCAN saddle search and single point, in our DFT code, 17 runs (167 atoms): 177 to 1,696 s each on 8 vCPUs (AMD EPYC, Intel Xeon).", "HSE06 saddle search and single point, in our DFT code, 17 runs (167 atoms): 29 to 95 s each on one H100.", "the whole cell's rough r²SCAN force constants, by finite differences, in our DFT code, 4 runs (167 atoms): 6,622 to 17,918 s each on 4 vCPUs (AMD EPYC, Intel Xeon).", "the molecule O₂ in each method, in our DFT code (2 atoms): 43 s on one H200."]}